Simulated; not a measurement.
{"step": "the N vacancy + H₂ → 2 H on its cations, in a cell of charge +1", "site": "a vacancy of N", "place": "0.8 Å into the Al₀.₂₅Ga₀.₇₅N from interface 2, the N face, (000-1), of Al₀.₂₅Ga₀.₇₅N under Si₃N₄", "stack": "Si₃N₄ on the polar faces of Al₀.₂₅Ga₀.₇₅N", "series": ["the reactions of one N vacancy (at N4, a vacancy of N) in a stack of Si₃N₄ on the polar faces of Al₀.₂₅Ga₀.₇₅N, by the reagent"], "model": "The clean cell has 292 atoms and is 11.5 × 11.5 Å in the plane. It repeats 12 Å of Al₀.₂₅Ga₀.₇₅N and 11 Å of amorphous Si₃N₄, with no vacuum. In the plane the Al₀.₂₅Ga₀.₇₅N has r²SCAN's lattice constant of GaN (a = 3.184 Å). About a quarter of each plane's cations are Al, at random, but its band edges are an ordered alloy's. The film is one small network of about 3.0 g/cm³, which stands in for the glass. 10% of its atoms are H, which its band edges and permittivity leave out. Interface 1 has ten Ga–N and three Al–N bonds to the film. Interface 2 has seven N–Si bonds to the film, with three threefold N atoms left unbonded to it. Both faces' bonding was chosen by counting electrons, to fill every bond and to offset the crystal's polarisation. In r²SCAN the highest filled level, which lies mostly on N in the film, is 0.5 eV over the channel's valence edge. The cell has one twofold N atom, five fourfold N atoms and one fivefold Si atom. The cell has the bonds of a model of Si₃N₄ on the polar faces of GaN. That is one of 48 networks that were annealed by switching bonds under a model of springs, with 21 H atoms on chosen sorts of site. The learned potential PET-MAD relaxed the lowest, and r²SCAN chose among eight for a low energy, a clean gap, a small field in the channel and a usual density. The cell was aged until 47 anneals and pushes with PET-MAD proposed nothing that r²SCAN put 0.01 eV lower. r²SCAN then relaxed its atoms and its period. A real interface has many local structures, and this is only one.", "method": "Plane-wave PAW DFT in our DFT code, with waves that fade out about a cutoff of 510 eV and end at 561, the one k-point (¼, ¼, ¼) and 0.01 eV of Gaussian smearing. A model of springs sketched routes for this step, with its possible partners and the sides from which they meet. A learned potential followed those, and proposed 2 routes. The meta-GGA r²SCAN took a single point at each one's top, and relaxed the ends of the lowest 1, with all atoms free in a fixed lattice. It ran a climbing-image nudged elastic band of five inner images on 1 of them. The screened hybrid HSE06 then relaxed that route's ends and band again. The values in the double range-separated hybrid HISS are single points on HSE06's structures. A charge's periodic images are removed by this study's own solution of Komsa and Pasquarello's model for layered dielectrics. A band edge is the bulk's in the same functional, lined up by the potential in its layer. Every functional's start, top and end were solved with a search for lower electronic states. This is one step at one site of one model, and another mechanism can be lower. The energies have no vibrations, tunnelling or temperature.", "known_errors": "Against 10 measured activation energies of H₂'s reaction with dangling bonds and of the H's loss, with zero-point terms, HSE06 was 0.35 eV off on average (16% of their size). That missed our marks, but beat predicting no change between like cases. The others' mean misses were: HISS 0.36 eV (17%), r²SCAN 0.39 eV (18%). At the Si and Ge of a channel, its barriers counted from H₂ in the gas were on average 0.33 eV too low (21%), and its energies to free an H atom 0.48 eV too high (18%). Some of the measured barriers count from H₂ dissolved in the oxide, which could move that first error by 0.1 eV (6%) either way. Those are all in Si, SiGe, SiC or SiO₂, and no other material's, passivant's or step's energy was checked. In 162 cases drawn at random, a wider search from another seed found a top over 0.1 eV lower in r²SCAN for 11, by up to 1.05 eV (65% of its barrier). In 124 cases, VASP's r²SCAN barrier on the same structures differed by 0.01 eV on average (0.9%).", "notes": ["In HSE06 and r²SCAN the start reacted as it relaxed, so it was relaxed again with Si188–H293, Ga18–H294 and Ga17–H293 held apart, at about a learned potential's distance. It is no minimum, and energies that count from it depend on that distance.", "In HSE06 and r²SCAN the start's H₂ is stretched, so it is bound to the site and not free.", "In HSE06 and r²SCAN the program warned that the band's barrier is doubtful.", "In HSE06 and r²SCAN no point of the path is higher than its start, which stands for the top.", "In HSE06 the path from the start has to climb at least 0.54 eV out of a well past the top, which is more than its barrier. So no rate is given that way.", "In HSE06 the path passes a well of at least 0.54 eV, so it is more than one step, and only one of its tops was climbed.", "In HSE06 the path dips at least 0.48 eV under its end on that side of the top, so the barrier from that dip is higher.", "In r²SCAN the path from the start has to climb at least 0.56 eV out of a well past the top, which is more than its barrier. So no rate is given that way.", "In r²SCAN the path passes a well of at least 0.56 eV, so it is more than one step, and only one of its tops was climbed.", "In r²SCAN the path dips at least 0.47 eV under its end on that side of the top, so the barrier from that dip is higher."], "conventions": "The reaction energy is the end's less the start's. Each is this route's own local minimum, with the reactants or the products side by side, and their lowest form can lie well under it. Atoms keep their numbers in the clean stack, but for added ones and the site's own H, which follow those, and z runs across the layers. Each near atom is given in one periodic image, so a bond may cross the cell's edge. An IAO charge is an atom's charge in our DFT code's intrinsic atomic orbitals. This thin cell's gap is wider than the bulk's, so it can hold a carrier on atoms that it would leave in a thick layer.", "bonds_in_HSE06": {"broken": ["Ga18–Si188", "H293–H294"], "formed": ["Ga18–H294", "Si188–H293"]}, "barrier_eV": {"HSE06": 0.0, "HISS": 0.0, "r²SCAN": 0.0}, "reverse_barrier_eV": {"HSE06": 1.29, "HISS": 1.48, "r²SCAN": 1.29}, "reaction_energy_eV": {"HSE06": -1.29, "HISS": -1.48, "r²SCAN": -1.29}, "agreement_of_the_functionals": {"spread_of_the_barrier": "0.00 eV, where HSE06's barrier is 0.00 eV", "all_give_the_reaction_energy_one_sign": true}, "paths": {"HSE06": {"distance_along_it_angstrom": [0.0, 0.68, 1.37, 1.91, 2.6, 3.4, 4.07], "uncorrected_energy_eV": [0.0, -0.33, -1.57, -1.76, -1.49, -1.23, -1.29], "lengths_angstrom": {"Ga17–H293": [2.06, 2.21, 2.45, 2.63, 2.47, 2.13, 1.84], "Ga18–Si188": [2.63, 2.8, 3.04, 3.15, 3.15, 3.2, 3.29], "Ga18–H294": [3.16, 3.03, 3.09, 2.94, 2.49, 1.96, 1.78], "Ga20–H293": [2.12, 2.34, 2.74, 2.93, 3.03, 3.01, 2.85], "Si188–H293": [2.15, 1.75, 1.54, 1.52, 1.5, 1.49, 1.51], "H293–H294": [0.8, 1.19, 1.76, 1.84, 1.71, 1.71, 1.76]}}, "r²SCAN": {"distance_along_it_angstrom": [0.0, 0.7, 1.39, 1.93, 2.71, 3.4, 4.11], "uncorrected_energy_eV": [0.0, -0.4, -1.59, -1.76, -1.35, -1.2, -1.29], "lengths_angstrom": {"Ga17–H293": [2.06, 2.21, 2.44, 2.62, 2.41, 2.1, 1.81], "Ga18–Si188": [2.62, 2.79, 3.04, 3.14, 3.13, 3.17, 3.28], "Ga18–H294": [3.16, 3.01, 3.1, 2.94, 2.38, 1.94, 1.77], "Ga20–H293": [2.11, 2.35, 2.75, 2.93, 3.04, 3.01, 2.83], "Si188–H293": [2.15, 1.72, 1.54, 1.52, 1.5, 1.49, 1.51], "H293–H294": [0.81, 1.2, 1.78, 1.85, 1.69, 1.71, 1.77]}}}, "hydrogen's_vibrations_in_r²SCAN": {"moving_atoms_with_all_others_held": ["H293", "H294"], "harmonic_modes_per_cm": {"start": [402, 485, 807, 880, 1209, 3162], "top": [402, 485, 807, 880, 1209, 3162], "end": [744, 773, 876, 1243, 1631, 2004]}, "zero_point_energy_to_add_eV": {"barrier": {"H": 0.0, "D": 0.0}, "reverse_barrier": {"H": -0.02, "D": -0.014}, "reaction_energy": {"H": 0.02, "D": 0.014}}}, "electrons_in_HSE06": {"gap of Al₀.₂₅Ga₀.₇₅N, eV": 3.72, "start": {"iao_charges": {"H293": 0.07, "H294": 0.0, "Si188": 1.09, "Ga18": 0.56, "Ga17": 0.84, "Ga20": 0.85}, "localised orbitals over the valence edge of Al₀.₂₅Ga₀.₇₅N": [{"eV": 3.84, "spin": "both", "filling": 0.0, "largest_shares": {"H293": 0.14, "Ga17": 0.12, "Ga20": 0.1, "H294": 0.05}}]}, "top": {"iao_charges": {"H293": 0.07, "H294": 0.0, "Si188": 1.09, "Ga18": 0.56, "Ga17": 0.84, "Ga20": 0.85}, "localised orbitals over the valence edge of Al₀.₂₅Ga₀.₇₅N": [{"eV": 3.84, "spin": "both", "filling": 0.0, "largest_shares": {"H293": 0.14, "Ga17": 0.12, "Ga20": 0.1, "H294": 0.05}}]}, "end": {"iao_charges": {"H293": -0.18, "H294": -0.19, "Si188": 1.37, "Ga18": 0.8, "Ga17": 0.85, "Ga20": 0.76}, "localised orbitals over the valence edge of Al₀.₂₅Ga₀.₇₅N": [{"eV": 3.77, "spin": "both", "filling": 0.0, "largest_shares": {"H293": 0.13, "Ga18": 0.11, "H294": 0.09, "Ga17": 0.08}}]}}, "ends_in_HSE06": {"start": [{"atom": "H293", "bonds_angstrom": {"H294": 0.804}}, {"atom": "H294", "bonds_angstrom": {"H293": 0.804, "Ga20": 1.909}, "bond_angles_degrees": [94.0]}, {"atom": "Si188", "bonds_angstrom": {"N249": 1.754, "N259": 1.789, "N274": 1.802, "Ga18": 2.626}, "bond_angles_degrees": [90.5, 99.8, 100.3, 100.7, 129.5, 142.4]}, {"atom": "Ga18", "bonds_angstrom": {"N5": 1.865, "N2": 2.022, "N33": 2.03, "Si188": 2.626}, "bond_angles_degrees": [90.8, 100.0, 103.1, 104.9, 118.8, 140.8]}, {"atom": "Ga17", "bonds_angstrom": {"N1": 1.807, "N32": 1.898, "N12": 1.922}, "bond_angles_degrees": [113.5, 116.5, 120.9]}, {"atom": "Ga20", "bonds_angstrom": {"N7": 1.832, "N8": 1.896, "N35": 1.898, "H294": 1.909}, "bond_angles_degrees": [77.7, 85.6, 111.8, 121.2, 122.1, 130.4]}], "end": [{"atom": "H293", "bonds_angstrom": {"Si188": 1.51, "Ga17": 1.843}, "bond_angles_degrees": [132.5]}, {"atom": "H294", "bonds_angstrom": {"Ga20": 1.664, "Ga18": 1.782}, "bond_angles_degrees": [158.2]}, {"atom": "Si188", "bonds_angstrom": {"H293": 1.51, "N249": 1.674, "N259": 1.759, "N274": 1.773}, "bond_angles_degrees": [96.1, 100.1, 105.9, 110.0, 112.9, 128.3]}, {"atom": "Ga18", "bonds_angstrom": {"H294": 1.782, "N5": 1.831, "N33": 1.918, "N2": 2.017}, "bond_angles_degrees": [90.4, 95.6, 108.6, 113.6, 118.3, 127.2]}, {"atom": "Ga17", "bonds_angstrom": {"N1": 1.821, "H293": 1.843, "N32": 1.928, "N12": 1.933}, "bond_angles_degrees": [93.0, 104.0, 110.9, 113.1, 113.1, 120.9]}, {"atom": "Ga20", "bonds_angstrom": {"H294": 1.664, "N7": 1.866, "N35": 1.924, "N8": 1.946}, "bond_angles_degrees": [91.5, 93.3, 112.2, 112.9, 114.7, 129.5]}]}, "near_atoms_in_HSE06_angstrom": {"start": {"H294": [0.0, 0.0, 0.0], "H293": [-0.58, 0.47, -0.31], "Ga20": [1.28, 1.41, 0.12], "Ga17": [-1.54, -1.3, 0.11], "N7": [2.26, 0.06, -0.64], "Ga19": [1.73, -1.64, 0.0], "N12": [-0.09, -2.33, -0.62], "N32": [-1.36, -0.96, 1.97], "N35": [0.86, 1.43, 1.97], "Si188": [-1.39, 0.84, -2.27], "Ga49": [-0.94, 0.87, 2.54], "N249": [-0.67, -0.69, -2.73], "Ga18": [-2.28, 2.17, -0.18], "Ga52": [2.19, 0.09, 2.56], "N8": [1.26, 3.15, -0.63], "N259": [-0.12, 1.96, -2.84], "N1": [-3.23, -1.5, -0.51], "N33": [-2.25, 2.12, 1.85], "Ga25": [4.01, 0.59, -0.18], "Si167": [1.14, 3.08, -2.39], "Ga24": [-0.5, -4.1, 0.08], "N274": [-3.08, 0.61, -2.86], "Ga46": [-3.19, -1.45, 2.54], "N5": [-1.75, 3.93, -0.48], "Al23": [-0.09, 4.37, 0.05], "N2": [-4.18, 1.64, -0.62], "Si220": [-0.9, -0.9, -4.46], "Ga26": [3.02, 3.74, 0.04], "Al22": [-3.6, -3.21, -0.01], "Si195": [0.24, 1.7, -4.52], "Al50": [-1.82, 3.91, 2.45], "N250": [-0.89, 0.67, -5.11], "Ga21": [-3.08, 5.15, -0.06]}, "top, those over 0.1 Å from the start": {}, "end, those over 0.1 Å from the start": {"H294": [-0.72, 1.62, 0.01], "H293": [-1.46, 0.37, -0.99], "Ga20": [0.93, 1.47, 0.13], "Ga17": [-1.58, -1.17, 0.0], "N7": [2.06, 0.17, -0.58], "Ga19": [1.64, -1.56, 0.02], "N32": [-1.38, -0.87, 1.9], "N35": [0.84, 1.49, 2.06], "Si188": [-1.28, 0.62, -2.47], "N249": [-0.55, -0.81, -2.93], "Ga18": [-2.33, 2.39, 0.1], "N33": [-2.31, 2.22, 2.01], "Ga25": [3.85, 0.64, -0.16], "N2": [-4.08, 1.65, -0.59], "Si220": [-0.86, -0.98, -4.61], "Al50": [-1.83, 4.0, 2.55]}}, "run_times": ["r²SCAN relaxation in our DFT code (292 atoms): 58 s on 16 vCPUs (AMD EPYC).", "r²SCAN single point with a search for lower states in our DFT code, 3 runs (292 to 293 atoms): 137 to 347 s each on 16 vCPUs (AMD EPYC, Intel Xeon).", "sketches of the reaction's routes from a model of springs, 2 runs: 3 to 9 s each on 2 vCPUs (Intel Xeon).", "searches for saddles and their ends with a learned potential, and not DFT, 2 runs (293 atoms): 43 to 67 s each on one shared H100.", "r²SCAN single point in our DFT code, 5 runs (293 atoms): 37 to 106 s each on 16 vCPUs (AMD EPYC, Intel Xeon Platinum 8488C).", "r²SCAN relaxation of a reaction's end in our DFT code, 12 runs (293 atoms): 99 to 357 s each on 16 vCPUs (AMD EPYC, AMD EPYC 9755, Intel Xeon).", "r²SCAN elastic band in our DFT code, 2 runs (293 atoms): 486 to 1,387 s each on 16 vCPUs (AMD EPYC, Intel Xeon).", "HSE06 relaxation in our DFT code (292 atoms): 342 s on 16 vCPUs (AMD EPYC).", "HSE06 single point with a search for lower states in our DFT code (292 atoms): 37 s on one H200.", "HSE06 relaxation of a reaction's end in our DFT code (293 atoms): 1,199 s on 16 vCPUs (AMD EPYC).", "HSE06 relaxation of a reaction's end in our DFT code, 2 runs (293 atoms): 15 to 16 s each on one H100.", "HSE06 elastic band in our DFT code (293 atoms): 63 s on one H100.", "HSE06 single point with a search for lower states in our DFT code, 2 runs (293 atoms): 36 s each on one H100.", "HISS single point with a search for lower states in our DFT code, 2 runs (293 atoms): 51 s each on one H100.", "HISS single point with a search for lower states in our DFT code (292 atoms): 59 s on one H200.", "r²SCAN displacements of hydrogen in our DFT code, 2 runs (293 atoms): 430 to 677 s each on 16 vCPUs (Intel Xeon, Intel Xeon 6975P-C).", "search of the reaction's routes with the learned potential PET-MAD (293 atoms): 1,398 s on 16 vCPUs (AMD EPYC)."]}